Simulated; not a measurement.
{"formula": "MnAl5", "space_group": "P-62m", "property": "plasma frequency and Fermi velocity", "method": {"name": "r²SCAN", "program": "The DFT code and BoltzTraP2 26.3.1", "known_error": "In our tests on 28 metals, its plasma frequencies missed the measured ones by 13% in the median and were mostly too high, most of all in the magnets Fe and FeSn, at 1.7 and 2.6 times the measured."}, "notes": ["BoltzTraP2 interpolated the bands from 530 irreducible k-points. The sums over the Fermi surface are at 300 K, without spin–orbit coupling, averaged over magnetic domains. The plasma frequency is Drude's, unscreened. All electrons are taken to have one mean free path λ, which isn't calculated. Correlations that make electrons heavier are left out.", "These are the figures of the magnetic order that is given, and can change much with that order.", "The remaining notes are on the crystal's structure and ground state.", "r²SCAN can give a metal moments that are too large, or that the real one lacks, and can choose the wrong order."], "caution": "The crystal's structure or ground state is in some doubt; see the notes after the results.", "values": {"plasma_frequency_eV": 4.1, "rms_fermi_velocity_1e5_m_per_s": 4.85, "resistivity_times_mean_free_path_1e-16_ohm_m2": 15.4, "lowest_plasma_frequency_eV": 3.95, "highest_plasma_frequency_eV": 4.39, "resistivity_times_mean_free_path_along_best_axis_1e-16_ohm_m2": 12.7, "resistivity_times_mean_free_path_along_worst_axis_1e-16_ohm_m2": 17.1}, "structure": {"cell": {"a": 4.754, "c": 4.561}, "sites": [["Mn", "1a", 0, 0, 0], ["Al", "2c", "1/3", "2/3", 0], ["Al", "3g", 0.3209, 0, 0.5]], "relaxed_in": "r²SCAN", "starting_structure": "a calculated one from the Alexandria database"}, "ground_state": {"method": "r²SCAN", "program": "dft", "energy_above_hull_meV_per_atom": 62, "magnetic_order": "antiferromagnetic"}, "notes_on_the_results": {"notes": ["The plasma frequency is 3.95 eV in the ab plane and 4.39 along c, with a root mean square of 4.10. On their own k-mesh, these sums have 0.41 states per eV and atom at the Fermi level.", "The resistivity times λ is 17.1 × 10⁻¹⁶ Ω m² in the ab plane and 12.7 along c, with a harmonic mean of 15.4.", "The remaining notes are on the crystal's structure and ground state.", "A non-collinear magnetic order, of which none was calculated, is likely to be lower.", "In its magnetic order, a distortion strains the crystal by up to 0.5% and shifts atoms by up to 0.01 Å, which is averaged out in the structure that is given."]}, "run_times": {"this_property": ["r²SCAN single point with band energies, 5 runs (12 atoms, 540 k-points, spin-polarised): from 21 s (bands at 89 k-points) to 51 s (bands at 530 k-points) on 16 vCPUs (AMD EPYC), summing to 2.9 min.", "BoltzTraP2, band interpolation and Boltzmann transport, 3 runs (12 atoms): from 7 s (14 bands, 89 irreducible k-points) to 9 s (16 bands, 530 irreducible k-points) on 4 vCPUs (AMD EPYC), summing to 25 s.", "Together these used 48 vCPU-minutes."]}}